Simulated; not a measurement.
{"material": "MgGa₂ on CdZnTe₂(001)", "family": "metallic compounds on III–V and II–VI semiconductors", "design": {"semiconductor": "CdZnTe2", "face": "(001)", "contact": "MgGa2"}, "name": "MgGa₂ on CdZnTe₂(001)", "semiconductor": "CdZnTe2", "semiconductor_face": "(001)", "contact": "MgGa2", "contact_structure": "relaxed from COD 1523559", "contact_space_group": "P6_3/mmc", "spin": "none, so any magnetic order is left out", "terminating_element": null, "segregated_element": null, "method": "Periodic cells of alternating semiconductor and contact, each with two interfaces and its own orientation of the contact, which takes the strain. The learned potential PET-MAD chose each cell's endings and arrangement. Our DFT code then relaxed all but the semiconductor's middle in r²SCAN (PAW, 480 eV). A barrier joins r²SCAN's Fermi level to the bulk's HSE06 band edges through the electrostatic potential in that middle, with spin–orbit coupling in the valence edge. It and the interface energy are means of the cell's two interfaces. The interface energy is against the bulk semiconductor and the strained contact, whose strain energy is the learned potential's, at the chemical potentials given, which are in the middle of any range that is left free, and against the pure element for any added atoms. That with no reservoir has each cell at the potentials that favour it least, of those that the two crystals allow with the difference between the two mixed elements held as given. A relaxation has settled once its forces are under 0.12 eV/Å and the next step promises under 0.03 eV, or once they are under 0.35 eV/Å and two steps have gained under 0.03 eV.", "check_against_measurements": {"summary": "This method failed its comparison with measurements on such contacts. Against 47 published barriers of cleanly laid contacts on III–V crystals, nearly all pure metals and two on an antimony-covered face, it was 0.30 eV off (root mean square), and 0.19 eV too low on average. The difference between two contacts on one crystal was 0.22 eV off, which is worse than the 0.17 eV of predicting none, though the difference between two semiconductors under one metal did beat that. These compounds, the ordered alloys and interface energies are unchecked. So these values are this method's, and aren't known to be a real contact's.", "properties": {}}, "notes": ["every interface is clean and at 0 K; the search lets the outer 3 to 4 Å of each crystal mix, which for a reactive metal can take up most or all of the contact, as that may be only 11 Å thick", "the search is short and can miss the lowest arrangement, and the barriers have no image lowering or band bending", "the k-mesh is shifted to leave out the zone's centre, so states at a band's very edge aren't sampled; a negative barrier means that the Fermi level lies in the band, and its size is rough", "VASP supplied the band edges' small steps from the k-mesh to the true extrema, and the spin–orbit shift", "the two mixed elements' chemical potentials differ as the energies of formation of CdTe and ZnTe do, or as nearly as the contact allows", "CdZnTe₂ is an ordered crystal, which stands for the alloy with equal parts", "a parent compound's calculated gap is 0.2 to 0.4 eV too narrow, so this crystal's is probably narrower than the real alloy's", "the comparison with measurements above has no II–VI crystal; in a separate one, electron barriers on ZnS, ZnTe and CdTe were nearly 0.4 eV too low"], "caution": "Some of these results are doubtful; see the notes after them.", "electron_barrier_eV": 0.62, "hole_barrier_eV": 0.86, "hse06_band_gap_eV": 1.48, "interface_energy_J_per_m2": -0.02, "interface_energy_with_no_reservoir_J_per_m2": 0.35, "values_are": "means over the cells", "cells_without_a_result": 0, "barrier_standard_error_eV": 0.14, "barrier_standard_error_is": "from the 0.14 eV by which such a contact's cells usually scatter", "chemical_potentials_against_the_elements_eV": {"Cd": -0.56, "Zn": -0.56, "Te": -0.56, "Mg": -0.22, "Ga": -0.11}, "cells": [{"contact_face": "(10-10)", "contact_strains_percent": [4.4, -3.5], "area_angstrom2": 119.8, "formula": "Cd24Ga48Mg31Te55Zn24", "electron_barrier_eV": 0.62, "hole_barrier_eV": 0.86, "interface_energy_J_per_m2": -0.02, "k_mesh": [4, 2, 1], "largest_force_eV_per_angstrom": 0.246, "relaxation_settled": true, "thickest_mixed_layer_angstrom": 0.2, "contact_atoms": 79, "contact_atoms_over_3.6_angstrom_from_the_semiconductors": 62, "structure_from_the_learned_potential": {"lattice_angstrom": [[8.936, 0.0, 0.0], [0.0, 13.403, 0.0], [2.186, 6.686, 40.809]], "species": ["Ga", "Ga", "Ga", "Ga", "Ga", "Ga", "Ga", "Ga", "Ga", "Ga", "Ga", "Ga", "Ga", "Ga", "Ga", "Ga", "Mg", "Mg", "Mg", "Mg", "Mg", "Mg", "Mg", "Mg", "Te", "Te", "Te", "Te", "Te", "Te", "Cd", "Cd", "Cd", "Cd", "Cd", "Cd", "Te", "Te", "Te", "Te", "Te", "Te", "Zn", "Zn", "Zn", "Zn", "Zn", "Zn", "Te", "Te", "Te", "Te", "Te", "Te", "Cd", "Cd", "Cd", "Cd", "Cd", "Cd", "Te", "Te", "Te", "Te", "Te", "Te", "Zn", "Zn", "Zn", "Zn", "Zn", "Zn", "Te", "Te", "Te", "Te", "Te", "Te", "Cd", "Cd", "Cd", "Cd", "Cd", "Cd", "Te", "Te", "Te", "Te", "Te", "Te", "Zn", "Zn", "Zn", "Zn", "Zn", "Zn", "Te", "Te", "Te", "Te", "Te", "Te", "Cd", "Cd", "Cd", "Cd", "Cd", "Cd", "Te", "Te", "Te", "Te", "Te", "Te", "Zn", "Zn", "Zn", "Zn", "Zn", "Zn", "Te", "Te", "Te", "Te", "Te", "Te", "Mg", "Mg", "Mg", "Mg", "Mg", "Mg", "Mg", "Te", "Ga", "Ga", "Ga", "Ga", "Ga", "Ga", "Ga", "Ga", "Ga", "Ga", "Ga", "Ga", "Ga", "Ga", "Ga", "Ga", "Mg", "Mg", "Mg", "Mg", "Mg", "Mg", "Mg", "Mg", "Ga", "Ga", "Ga", "Ga", "Ga", "Ga", "Ga", "Ga", "Ga", "Ga", "Ga", "Ga", "Ga", "Ga", "Ga", "Ga", "Mg", "Mg", "Mg", "Mg", "Mg", "Mg", "Mg", "Mg"], "cartesian_positions_angstrom": [[6.435, 4.355, -17.246], [1.974, 4.367, -17.255], [1.97, 0.124, -17.241], [6.432, 0.136, -17.23], [6.446, 10.927, -17.312], [1.981, 10.918, -17.333], [1.979, 6.971, -17.33], [6.444, 6.964, -17.313], [4.194, 0.99, -16.269], [8.673, 0.992, -16.274], [8.673, 3.514, -16.285], [4.195, 3.515, -16.279], [4.185, 7.581, -16.106], [8.66, 7.586, -16.106], [4.185, 10.308, -16.105], [8.662, 10.303, -16.106], [1.954, 2.258, -14.934], [6.423, 2.258, -14.943], [1.863, 8.947, -15.06], [6.326, 8.946, -15.071], [4.347, 12.455, -14.376], [8.821, 5.443, -14.375], [4.346, 5.443, -14.371], [8.822, 12.455, -14.38], [2.114, 13.352, -12.842], [6.584, 4.53, -12.85], [2.114, 4.53, -12.843], [6.585, 13.353, -12.85], [7.512, 8.944, -12.628], [3.049, 8.944, -12.616], [2.189, 2.238, -11.053], [6.656, 2.238, -11.059], [2.166, 6.856, -10.997], [6.636, 6.856, -11.003], [6.637, 11.037, -11.006], [2.168, 11.036, -11.0], [8.892, 2.235, -9.34], [4.429, 2.235, -9.337], [4.442, 6.687, -9.287], [-0.029, 6.683, -9.284], [4.445, 11.186, -9.286], [-0.027, 11.19, -9.283], [0.004, 0.004, -7.827], [8.939, 4.464, -7.827], [8.936, 8.936, -7.828], [4.472, 13.405, -7.827], [4.472, 4.467, -7.828], [4.469, 8.936, -7.828], [6.702, 0.0, -6.376], [6.702, 4.468, -6.376], [6.702, 8.936, -6.376], [2.234, 13.403, -6.376], [2.234, 4.468, -6.376], [2.234, 8.936, -6.376], [6.702, 11.169, -4.653], [6.702, 2.234, -4.653], [6.702, 6.702, -4.653], [2.234, 11.169, -4.653], [2.234, 2.234, -4.653], [2.234, 6.702, -4.653], [0.0, 11.169, -2.929], [8.936, 2.234, -2.929], [0.0, 6.702, -2.929], [4.468, 11.169, -2.929], [4.468, 2.234, -2.929], [4.468, 6.702, -2.929], [0.0, 0.0, -1.464], [8.936, 4.468, -1.464], [8.936, 8.936, -1.464], [4.468, 13.403, -1.464], [4.468, 4.468, -1.464], [4.468, 8.936, -1.464], [6.702, 0.0, 0.0], [6.702, 4.468, 0.0], [6.702, 8.936, 0.0], [2.234, 13.403, 0.0], [2.234, 4.468, 0.0], [2.234, 8.936, 0.0], [6.702, 11.169, 1.724], [6.702, 2.234, 1.724], [6.702, 6.702, 1.724], [2.234, 11.169, 1.724], [2.234, 2.234, 1.724], [2.234, 6.702, 1.724], [0.0, 11.169, 3.447], [8.936, 2.234, 3.447], [0.0, 6.702, 3.447], [4.468, 11.169, 3.447], [4.468, 2.234, 3.447], [4.468, 6.702, 3.447], [0.0, 0.0, 4.912], [8.936, 4.468, 4.912], [8.936, 8.936, 4.912], [4.468, 13.403, 4.912], [4.468, 4.468, 4.912], [4.468, 8.936, 4.912], [6.702, 0.0, 6.376], [6.702, 4.468, 6.376], [6.702, 8.936, 6.376], [2.234, 13.403, 6.376], [2.234, 4.468, 6.376], [2.234, 8.936, 6.376], [6.692, 11.162, 8.095], [6.719, 2.234, 8.077], [6.69, 6.71, 8.095], [2.261, 11.162, 8.095], [2.236, 2.234, 8.077], [2.261, 6.71, 8.095], [4.476, 2.224, 9.786], [8.944, 2.224, 9.798], [8.942, 6.738, 9.808], [8.943, 11.113, 9.808], [4.474, 11.129, 9.879], [4.473, 6.726, 9.881], [0.013, 13.357, 11.206], [0.014, 4.492, 11.206], [4.477, 4.431, 11.256], [4.476, 0.016, 11.258], [0.004, 8.924, 11.322], [4.473, 8.928, 11.394], [6.734, 4.461, 12.688], [6.734, -0.012, 12.689], [2.221, 4.444, 12.698], [2.219, -0.002, 12.7], [6.769, 8.926, 12.948], [2.172, 8.921, 12.942], [7.006, 2.225, 14.349], [1.911, 2.221, 14.382], [6.549, 6.539, 14.519], [6.555, 11.315, 14.521], [2.371, 11.307, 14.512], [2.374, 6.539, 14.512], [8.925, 8.919, 15.386], [4.483, 2.218, 15.654], [4.448, 12.807, 15.966], [4.449, 5.034, 15.971], [0.0, 6.206, 16.092], [8.942, 11.631, 16.096], [4.453, 10.181, 16.103], [4.452, 7.661, 16.108], [8.906, 3.501, 16.089], [8.898, 0.927, 16.1], [2.129, 13.286, 17.112], [6.8, 13.251, 17.111], [2.126, 4.556, 17.11], [6.808, 4.579, 17.104], [6.843, 7.533, 17.281], [6.842, 10.302, 17.278], [2.068, 7.531, 17.298], [2.069, 10.304, 17.295], [4.467, 8.925, 18.649], [5.214, 2.225, 18.43], [8.92, 8.921, 18.638], [9.686, 2.224, 18.491], [4.52, 5.742, 18.675], [4.513, 12.112, 18.673], [8.979, 5.652, 18.851], [8.976, 12.202, 18.852], [6.762, 4.249, 19.75], [6.74, 10.859, 19.853], [2.32, 4.29, 19.768], [2.288, 10.854, 19.864], [6.742, 6.99, 19.862], [6.756, 0.201, 19.747], [2.291, 6.995, 19.872], [2.316, 0.16, 19.766], [4.527, 10.277, 21.084], [4.493, 3.548, 20.892], [8.986, 10.272, 21.088], [8.956, 3.538, 20.939], [4.528, 7.577, 21.091], [4.489, 0.901, 20.898], [8.986, 7.579, 21.096], [8.951, 0.914, 20.94], [2.336, 8.932, 22.132], [2.264, 2.231, 22.215], [6.798, 8.932, 22.141], [6.705, 2.232, 22.223], [1.896, 5.534, 22.36], [1.897, 12.333, 22.351], [6.379, 5.53, 22.345], [6.379, 12.337, 22.334]]}, "structure_relaxed_in_r2scan": {"lattice_angstrom": [[8.936, 0.0, 0.0], [0.0, 13.403, 0.0], [2.343, 6.691, 40.969]], "species": ["Ga", "Ga", "Ga", "Ga", "Ga", "Ga", "Ga", "Ga", "Ga", "Ga", "Ga", "Ga", "Ga", "Ga", "Ga", "Ga", "Mg", "Mg", "Mg", "Mg", "Mg", "Mg", "Mg", "Mg", "Te", "Te", "Te", "Te", "Te", "Te", "Cd", "Cd", "Cd", "Cd", "Cd", "Cd", "Te", "Te", "Te", "Te", "Te", "Te", "Zn", "Zn", "Zn", "Zn", "Zn", "Zn", "Te", "Te", "Te", "Te", "Te", "Te", "Cd", "Cd", "Cd", "Cd", "Cd", "Cd", "Te", "Te", "Te", "Te", "Te", "Te", "Zn", "Zn", "Zn", "Zn", "Zn", "Zn", "Te", "Te", "Te", "Te", "Te", "Te", "Cd", "Cd", "Cd", "Cd", "Cd", "Cd", "Te", "Te", "Te", "Te", "Te", "Te", "Zn", "Zn", "Zn", "Zn", "Zn", "Zn", "Te", "Te", "Te", "Te", "Te", "Te", "Cd", "Cd", "Cd", "Cd", "Cd", "Cd", "Te", "Te", "Te", "Te", "Te", "Te", "Zn", "Zn", "Zn", "Zn", "Zn", "Zn", "Te", "Te", "Te", "Te", "Te", "Te", "Mg", "Mg", "Mg", "Mg", "Mg", "Mg", "Mg", "Te", "Ga", "Ga", "Ga", "Ga", "Ga", "Ga", "Ga", "Ga", "Ga", "Ga", "Ga", "Ga", "Ga", "Ga", "Ga", "Ga", "Mg", "Mg", "Mg", "Mg", "Mg", "Mg", "Mg", "Mg", "Ga", "Ga", "Ga", "Ga", "Ga", "Ga", "Ga", "Ga", "Ga", "Ga", "Ga", "Ga", "Ga", "Ga", "Ga", "Ga", "Mg", "Mg", "Mg", "Mg", "Mg", "Mg", "Mg", "Mg"], "cartesian_positions_angstrom": [[6.554, 4.3, -17.364], [2.088, 4.308, -17.398], [2.088, 0.173, -17.396], [6.554, 0.18, -17.362], [6.54, 11.002, -17.2], [2.072, 10.995, -17.279], [2.072, 6.889, -17.281], [6.54, 6.882, -17.202], [4.314, 0.995, -16.4], [8.798, 0.995, -16.399], [8.798, 3.488, -16.401], [4.314, 3.488, -16.401], [4.271, 7.606, -16.111], [8.772, 7.608, -16.107], [4.271, 10.276, -16.111], [8.771, 10.274, -16.107], [2.086, 2.242, -15.035], [6.554, 2.242, -15.048], [1.966, 8.941, -15.002], [6.424, 8.941, -15.034], [4.322, 12.502, -14.459], [8.804, 5.381, -14.457], [4.32, 5.381, -14.457], [8.805, 12.501, -14.459], [2.101, 13.344, -12.859], [6.568, 4.529, -12.875], [2.1, 4.529, -12.86], [6.569, 13.344, -12.874], [7.56, 8.935, -12.566], [3.098, 8.935, -12.535], [2.18, 2.234, -11.089], [6.648, 2.234, -11.099], [2.144, 6.831, -11.003], [6.608, 6.833, -11.02], [6.611, 11.041, -11.021], [2.146, 11.043, -11.005], [8.886, 2.234, -9.364], [4.424, 2.234, -9.365], [4.428, 6.672, -9.281], [-0.048, 6.674, -9.284], [4.43, 11.199, -9.281], [-0.047, 11.197, -9.284], [0.004, 0.011, -7.839], [8.939, 4.456, -7.839], [8.936, 8.936, -7.844], [4.473, 13.416, -7.838], [4.473, 4.454, -7.838], [4.47, 8.936, -7.844], [6.702, 0.0, -6.376], [6.702, 4.468, -6.376], [6.702, 8.936, -6.376], [2.234, 13.403, -6.376], [2.234, 4.468, -6.376], [2.234, 8.936, -6.376], [6.702, 11.169, -4.653], [6.702, 2.234, -4.653], [6.702, 6.702, -4.653], [2.234, 11.169, -4.653], [2.234, 2.234, -4.653], [2.234, 6.702, -4.653], [0.0, 11.169, -2.929], [8.936, 2.234, -2.929], [0.0, 6.702, -2.929], [4.468, 11.169, -2.929], [4.468, 2.234, -2.929], [4.468, 6.702, -2.929], [0.0, 0.0, -1.464], [8.936, 4.468, -1.464], [8.936, 8.936, -1.464], [4.468, 13.403, -1.464], [4.468, 4.468, -1.464], [4.468, 8.936, -1.464], [6.702, 0.0, 0.0], [6.702, 4.468, 0.0], [6.702, 8.936, 0.0], [2.234, 13.403, 0.0], [2.234, 4.468, 0.0], [2.234, 8.936, 0.0], [6.702, 11.169, 1.724], [6.702, 2.234, 1.724], [6.702, 6.702, 1.724], [2.234, 11.169, 1.724], [2.234, 2.234, 1.724], [2.234, 6.702, 1.724], [0.0, 11.169, 3.447], [8.936, 2.234, 3.447], [0.0, 6.702, 3.447], [4.468, 11.169, 3.447], [4.468, 2.234, 3.447], [4.468, 6.702, 3.447], [0.0, 0.0, 4.912], [8.936, 4.468, 4.912], [8.936, 8.936, 4.912], [4.468, 13.403, 4.912], [4.468, 4.468, 4.912], [4.468, 8.936, 4.912], [6.702, 0.0, 6.376], [6.702, 4.468, 6.376], [6.702, 8.936, 6.376], [2.234, 13.403, 6.376], [2.234, 4.468, 6.376], [2.234, 8.936, 6.376], [6.674, 11.164, 8.1], [6.706, 2.234, 8.107], [6.674, 6.707, 8.1], [2.264, 11.165, 8.101], [2.234, 2.234, 8.107], [2.264, 6.706, 8.101], [4.47, 2.233, 9.824], [8.938, 2.233, 9.803], [8.937, 6.751, 9.778], [8.937, 11.118, 9.778], [4.469, 11.193, 9.88], [4.469, 6.676, 9.88], [0.002, 13.339, 11.214], [0.002, 4.529, 11.215], [4.472, 4.403, 11.379], [4.472, 0.062, 11.379], [-0.001, 8.934, 11.291], [4.468, 8.934, 11.252], [6.784, 4.429, 12.74], [6.784, 0.035, 12.739], [2.158, 4.432, 12.736], [2.158, 0.032, 12.736], [6.711, 8.934, 12.872], [2.223, 8.934, 12.871], [7.302, 2.231, 14.627], [1.64, 2.232, 14.615], [6.647, 6.541, 14.532], [6.648, 11.326, 14.532], [2.287, 11.325, 14.531], [2.288, 6.542, 14.531], [8.936, 8.932, 14.84], [4.466, 2.231, 14.755], [4.492, 13.584, 16.4], [4.493, 4.28, 16.402], [0.002, 6.648, 16.196], [8.937, 11.217, 16.196], [4.468, 11.052, 16.23], [4.468, 6.812, 16.232], [8.954, 4.137, 16.167], [8.954, 0.324, 16.166], [2.222, 14.311, 17.465], [6.754, 14.314, 17.465], [2.222, 3.552, 17.466], [6.754, 3.548, 17.465], [6.713, 7.622, 17.256], [6.713, 10.243, 17.256], [2.224, 7.622, 17.26], [2.224, 10.242, 17.259], [4.47, 8.931, 18.463], [4.494, 2.229, 18.634], [8.935, 8.932, 18.499], [8.956, 2.23, 18.7], [4.46, 5.537, 18.836], [4.461, 12.324, 18.834], [8.934, 5.499, 18.671], [8.934, 12.364, 18.67], [6.746, 4.257, 19.971], [6.715, 10.964, 19.828], [2.193, 4.253, 19.972], [2.21, 10.964, 19.829], [6.714, 6.898, 19.828], [6.746, 0.203, 19.97], [2.21, 6.899, 19.83], [2.194, 0.206, 19.971], [4.46, 10.247, 21.012], [4.472, 3.538, 21.138], [8.927, 10.266, 21.046], [8.938, 3.551, 21.239], [4.46, 7.615, 21.013], [4.472, 0.921, 21.137], [8.927, 7.596, 21.046], [8.938, 0.909, 21.238], [2.239, 8.931, 22.104], [2.266, 2.229, 22.382], [6.687, 8.931, 22.104], [6.694, 2.229, 22.382], [2.169, 5.544, 22.44], [2.169, 12.317, 22.439], [6.669, 5.543, 22.438], [6.67, 12.32, 22.437]]}}], "notes_on_the_results": {"notes": ["in cell 1 the two interfaces together are rich in the semiconductor's anions, as the search could choose among a face's endings and add atoms; a real contact with fewer to draw on could have another barrier", "a negative interface energy may mean that the two crystals gain by reacting, or may come from where a free chemical potential was put in its range. The barrier is that of the arrangements found, and another search could give a different one", "the search could add or remove atoms at the chemical potentials given, as if from a reservoir, and the interface energy includes what that gained; had the two crystals been their only source, with pure elements left over or the alloy's proportions shifted, the same cells would give 0.35 J/m², or less if those elements reacted in turn", "along (001) this ordered alloy is a stack of pure planes, and the search tried only three of each face's four endings, so which parent compound's layer meets the contact, and a surplus of up to a plane, may come from that limit or from only a slight preference"]}, "run_times": ["structure search with the learned potential PET-MAD (182 atoms): 1,058 s on 16 vCPUs (AMD EPYC).", "r²SCAN relaxation in our DFT code (182 atoms): 930 s on 60 vCPUs (AMD EPYC).", "r²SCAN single point in our DFT code (182 atoms): 481 s on 60 vCPUs (AMD EPYC)."]}